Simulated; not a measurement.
{"formula": "Ba3CaRe2O9", "space_group": "P-3m1", "property": "magnetic ground state among collinear orders", "method": {"name": "r²SCAN", "program": "dft", "known_error": "On oxides and halides that come out as metals without a U in our tests, it told rightly whether a magnet has a net moment or is an antiferromagnet in 25 of 44, and gave moments to 32 of 38 that have no magnetic order. Its competing phases and elements may have used any of our builds. Put on one zero, their energies agreed within 0.13 meV per atom in nine of ten, but about one magnetic run in fifty ended in another state."}, "notes": ["The moments are spins alone, and a site's is that within a sphere whose radius is about 0.4 of its atom's shortest bond. That holds only a third to three quarters of a 4d or 5d ion's spin.", "A label such as O1 counts that element's sites, in the structure's order.", "The values with spin–orbit coupling rest on a further run, with no atom moved and the spins started along c. All the others leave it out.", "Without a U, r²SCAN can turn an insulating oxide or halide with moments into a metal.", "The magnetic orders were compared without spin–orbit coupling, which is strong on Re, and can change which is lowest.", "r²SCAN can give a metal moments that are too large, or that the real one lacks, and can choose the wrong order."], "caution": "Some of these results are doubtful; see the notes after them.", "structure": {"cell": {"a": 5.834, "c": 7.172}, "sites": [["Ba", "1a", 0, 0, 0], ["Ba", "2d", "1/3", "2/3", 0.3397], ["Ca", "1b", 0, 0, 0.5], ["Re", "2d", "1/3", "2/3", 0.8436], ["O", "3e", 0.5, 0, 0], ["O", "6i", 0.179, 0.821, 0.6886]], "relaxed_in": "r²SCAN", "starting_structure": "a calculated one, made by putting other elements into a structure from the Materials Project or the Crystallography Open Database and relaxing it with the learned potential PET-OMat"}, "values": {"magnetic_order": "antiferromagnetic", "kind_of_order_is_decided_in_this_method": true, "net_moment_μB_per_formula_unit": 0.0, "site_moments_μB": {"Re": [0.67, -0.67], "O1": [0.07, -0.07, 0.0], "O2": [0.07, -0.07, 0.03, -0.03]}, "with_spin_orbit": {"sizes_of_spin_moments_μB": {"Re": 0.63}}, "without_it_on_the_same_k_points": {"sizes_of_spin_moments_μB": {"Re": 0.67}}, "list_of_orders": [{"order": "the ground state's order (spins opposed in 2/3 of the Re–Re pairs at 4.00 Å and 2/3 at 6.00 Å)", "energy_meV_per_magnetic_atom": -38}, {"order": "spins opposed in 2/3 of the Re–Re pairs at 4.00 Å and 1/3 at 6.00 Å", "energy_meV_per_magnetic_atom": -34}, {"order": "spins opposed in all of the Re–Re pairs at 4.00 Å and none at 6.00 Å (0.5 μB on Re)", "energy_meV_per_magnetic_atom": -31}, {"order": "spins opposed in all of the Re–Re pairs at 4.00 Å and all at 6.00 Å (0.5 μB on Re)", "energy_meV_per_magnetic_atom": -21}, {"order": "no moments", "energy_meV_per_magnetic_atom": 0}]}, "ground_state": {"method": "r²SCAN", "program": "dft", "energy_above_hull_meV_per_atom": 9}, "notes_on_the_results": {"notes": ["By their coarse meshes of k-points, the list's energies can be several meV off.", "Spins are opposed in 2/3 of the Re–Re pairs at 4.05 Å and in 2/3 at 5.83 Å. The spins form alternating (110) layers, 2.9 Å apart. The pairs that O bridges at over 140° are Re–O–Re at 4.05 Å (180°), 2/3 opposed.", "This is the lowest state found from ten collinear starts. The list's distances and energies, per Re, are from rougher runs with fewer k-points, on the structure relaxed from parallel spins. With the two compared states relaxed and with the full k-points, this state lies 56 meV per Re below the state without moments. The list leaves out further states, from −17.9 up.", "In its magnetic order, a distortion strains the crystal by up to 1.4% and shifts atoms by up to 0.02 Å, which is averaged out in the structure that is given. Before that averaging, Re has 6 O at 1.88 to 2.04 Å."]}}